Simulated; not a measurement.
{"formula": "LiTaO3", "space_group": "R3c", "property": "Seebeck coefficient against doping and temperature", "of": {"carriers": "holes"}, "method": {"name": "Boltzmann equation at a constant relaxation time, on HSE06's bands with spin–orbit coupling, as our own script fitted them to its levels and r²SCAN's", "program": "The DFT code and BoltzTraP2 26.3.1", "known_error": "In our only tests with gaps over 1 eV in r²SCAN, on three oxides and TiCoSb, whose gaps reach 2.2 eV, it fell short of all 14 measured coefficients, typically by a third."}, "notes": ["BoltzTraP2 interpolated the bands from 292 k-points that symmetry leaves distinct, and misses further points near the edges by about 1 meV.", "Each mass is that of one parabolic band with as many holes and the same conductivity or Seebeck coefficient.", "The values without an axis are for grains of all orientations side by side.", "While one sign of carrier conducts, the coefficient depends on how the relaxation time changes with energy, and not on its length. The second set of values has scattering in proportion to the density of states, which in doped crystals missed measurements by more, nearly always falling short, and sometimes had the wrong sign.", "Doping only moves the Fermi level in the static crystal's bands, which is crude at 10²¹ per cm³. Phonon drag and polarons are left out, and whether the crystal can be so doped or so heated isn't calculated.", "The remaining notes are on the crystal's structure and ground state.", "In a wide-gap oxide of Ti, V, Nb, Ta, Mo or W, the gap in r²SCAN is typically 0 to 15% below the measured edge of absorption, by our tests.", "With spin–orbit coupling a gap in r²SCAN is usually too narrow, so it needn't be nearer the real one than the gap without."], "caution": "Some of these results are doubtful; see the notes after them.", "structure": {"cell": {"a": 5.137, "c": 13.801}, "sites": [["Li", "6a", 0, 0, 0], ["Ta", "6a", 0, 0, 0.2169], ["O", "18b", 0.0472, 0.3437, 0.2857]], "relaxed_in": "r²SCAN", "starting_structure": "a measured one from the Crystallography Open Database"}, "values": {"net_doping_per_cm3": [1e+18, 1e+19, 1e+20, 1e+21], "seebeck_coefficient_microvolt_per_K": {"300 K": [717, 519, 325, 162], "600 K": [833, 635, 438, 247], "900 K": [888, 690, 492, 296]}, "seebeck_coefficient_with_scattering_by_density_of_states_microvolt_per_K": {"300 K": [621, 423, 228, 61], "600 K": [739, 541, 344, 159], "900 K": [811, 613, 416, 225]}, "seebeck_coefficient_by_axis_microvolt_per_K": {"a": {"300 K": [710, 512, 318, 152], "600 K": [824, 626, 429, 239], "900 K": [880, 682, 484, 289]}, "c": {"300 K": [734, 536, 344, 186], "600 K": [852, 654, 456, 264], "900 K": [903, 704, 506, 310]}}, "conductivity_over_relaxation_time_1e18_per_ohm_m_s": {"300 K": [0.0099, 0.099, 0.97, 8.2], "600 K": [0.0066, 0.066, 0.66, 6.2], "900 K": [0.0051, 0.051, 0.51, 4.9]}, "conductivity_over_relaxation_time_by_axis_1e18_per_ohm_m_s": {"a": {"300 K": [0.011, 0.11, 1.0, 8.6], "600 K": [0.0067, 0.067, 0.66, 6.1], "900 K": [0.005, 0.05, 0.49, 4.7]}, "c": {"300 K": [0.0082, 0.082, 0.81, 7.4], "600 K": [0.0065, 0.065, 0.65, 6.3], "900 K": [0.0055, 0.055, 0.54, 5.3]}}, "fermi_level_below_the_valence_band_top_eV": {"300 K": [-0.15, -0.09, -0.02, 0.05], "600 K": [-0.37, -0.25, -0.13, 0.0], "900 K": [-0.62, -0.44, -0.26, -0.08]}, "conductivity_mass_in_electron_masses": {"300 K": [2.9, 2.9, 2.9, 3.4], "600 K": [4.3, 4.3, 4.3, 4.6], "900 K": [5.5, 5.5, 5.5, 5.7]}, "seebeck_mass_in_electron_masses": {"300 K": [5.6, 5.7, 5.8, 6.9], "600 K": [7.0, 7.0, 7.0, 7.2], "900 K": [7.1, 7.1, 7.1, 7.1]}, "highest_power_factor_over_relaxation_time_1e10_W_per_m_K2_s": {"300 K": 22, "600 K": 38, "900 K": 43}, "doping_at_that_power_factor_per_cm3": {"300 K": 1e+21, "600 K": 1e+21, "900 K": 1e+21}, "seebeck_coefficient_at_that_power_factor_microvolt_per_K": {"300 K": 162, "600 K": 247, "900 K": 296}, "gap_of_these_bands_eV": 5.31}, "ground_state": {"method": "r²SCAN", "program": "dft", "energy_above_hull_meV_per_atom": 0, "magnetic_order": "none"}, "notes_on_the_results": {"notes": ["The bands are r²SCAN's, corrected by a fit to HSE06's own levels at 51 k-points. Near the edges the fit misses a point that is left out of it by about 3 meV, on average.", "The bands have a gap of 5.31 eV, against a gap of 4.24 eV in r²SCAN with spin–orbit coupling.", "Within 0.3 eV of their top, the valence bands have maxima at a point near k = (0, 0, 0.46) (2 valleys), at a point near k = (0, 0, 0.43) (2 valleys, with one spin, 0.04 eV lower), at Γ (one valley, with one spin, 0.04 eV lower) and at a point near k = (0.18, 0.18, 0) (6 valleys, 0.07 eV lower). Here k is in the reciprocal axes of the conventional cell. Valleys with a barrier of under 15 meV between them count as one. Where the coupling parts the spins, a valley that is named for a point may lie beside it.", "The highest power factor is sought among the dopings of 10¹⁷ to 10²¹ per cm³ that give the coefficient the carriers' own sign, and leave the Fermi level within 0.5 eV of the gap. At 300, 600 and 900 K it is still rising at one of those limits.", "The remaining notes are on the crystal's structure and ground state.", "Learned potentials relaxed some other structures of this formula and put them higher, and DFT didn't calculate them, so one may still be lower."]}, "run_times": {"this_property": ["r²SCAN+SOC single point with band energies, 5 runs (10 atoms, 108 k-points): from 8 s (bands at 33 k-points) to 32 s (bands at 96 k-points) on 16 vCPUs (AMD EPYC), summing to 1.7 min.", "r²SCAN+SOC single point with band energies, 2 runs (10 atoms, 108 k-points): 25 s (bands at 13 k-points) and 30 s (bands at 3 k-points) on 4 vCPUs.", "Gaussian-process model of a hybrid's correction to the bands, 3 runs: 3 s each on 4 vCPUs (AMD EPYC), summing to 9 s.", "HSE06+SOC single point with band energies, 2 runs (10 atoms, 4×4×4 k-mesh, light settings): 4.8 min (bands at 21 k-points) and 5.7 min (bands at 17 k-points) on 16 vCPUs (AMD EPYC).", "BoltzTraP2, band interpolation and Boltzmann transport (10 atoms, 22 bands, 292 irreducible k-points): 15 s on 4 vCPUs (AMD EPYC).", "BoltzTraP2, band interpolation and search for valleys (10 atoms, 22 bands, 292 irreducible k-points): 5 s on 4 vCPUs (AMD EPYC).", "Together these used 3.4 vCPU-hours."]}}